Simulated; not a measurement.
{"formula": "CsKMo3O10", "space_group": "P-1", "property": "surface energy and band edges", "of": {"face": "(0 1 1)", "termination": "O, with O at 0.52 Å and CsO at 0.82 Å beneath it as cut"}, "method": {"name": "r²SCAN on a slab, with HSE06 for the band edges that are marked so", "program": "dft", "known_error": "In our tests on ten faces, ionisation energies were on average 0.4 eV off in HSE06 and 0.8 in r²SCAN, and up to 1.1 and 1.7 too low (MgO), and seven faces' affinities 0.3 and 0.4 eV off on average, and up to 0.9 and 1.2; the surface energy is untested."}, "notes": ["The cut breaks 11.0 Cs–O (3.14 to 3.40 Å) and 5.5 K–O (2.66 to 2.80 Å) bonds per nm², for the two new faces together.", "The slab is bare and stoichiometric. A learned potential (PET-OMat) chose its cut and starting positions, from which r²SCAN relaxed it, with its middle held. A reconstruction may have been missed.", "The remaining notes are on the crystal's structure and ground state.", "In a wide-gap oxide of Ti, V, Nb, Ta, Mo or W, the gap in r²SCAN is typically 0 to 15% below the measured edge of absorption, by our tests."], "structure": {"cell": {"a": 8.251, "b": 8.356, "c": 8.532, "alpha": 64.23, "beta": 86.19, "gamma": 74.15}, "sites": [["Cs", "2i", 0.1895, 0.2676, 0.4143], ["K", "2i", 0.3443, 0.526, 0.7756], ["Mo", "2i", 0.0509, 0.1988, 0.9623], ["Mo", "2i", 0.2723, 0.8342, 0.3072], ["Mo", "2i", 0.4656, 0.9317, 0.8574], ["O", "2i", 0.0857, 0.3769, 0.774], ["O", "2i", 0.0954, 0.8981, 0.1299], ["O", "2i", 0.0997, 0.6933, 0.9421], ["O", "2i", 0.1491, 0.8517, 0.4715], ["O", "2i", 0.2389, 0.1246, 0.1115], ["O", "2i", 0.2506, 0.0317, 0.814], ["O", "2i", 0.3442, 0.6, 0.372], ["O", "2i", 0.4536, 0.9065, 0.3594], ["O", "2i", 0.4805, 0.843, 0.0964], ["O", "2i", 0.491, 0.269, 0.1692]], "relaxed_in": "r²SCAN", "starting_structure": "a measured one from the Crystallography Open Database", "slab": {"atoms": 90, "thickness_A": 21.0, "surface_cell": {"a": 8.25, "b": 8.98, "gamma": 79.0}}}, "values": {"surface_energy_J_per_m2": 0.22, "ionisation_energy_eV": 7.25, "electron_affinity_eV": 3.54, "ionisation_energy_hse06_eV": 8.01, "electron_affinity_hse06_eV": 3.23, "gap_at_face_eV": 3.71, "tensile_surface_stress_averaged_over_directions_N_per_m": 0.2, "outer_atoms_move_out_from_slab_middle_A": {"O": -0.05}}, "ground_state": {"method": "r²SCAN", "program": "dft", "energy_above_hull_meV_per_atom": 0, "magnetic_order": "none"}, "run_times": {"this_property": ["The learned potential PET-OMat, first guess at the structure, which DFT may not use (30 atoms): 12 s on 4 vCPUs (Intel Xeon).", "The learned potential PET-OMat, screening and relaxations of candidate slabs, 4 runs: from 4.0 min (at most 128 atoms, 1 face) to 21 min (at most 128 atoms, 16 faces) on 16 vCPUs, summing to 39 min.", "r²SCAN relaxation in a fixed cell, 8 runs (4 k-points, cell with vacuum): from 28 s (60 atoms, 8 steps) to 64 s (60 atoms, 10 steps) on 16 vCPUs, summing to 5.7 min.", "r²SCAN single point, 15 runs: from 9 s (30 atoms, 36 k-points) to 77 s (90 atoms, 9 k-points, cell with vacuum) on 16 vCPUs, summing to 6.4 min.", "r²SCAN single point with band energies, 5 runs: from 12 s (30 atoms, 18 k-points, bands at 1 k-point) to 87 s (90 atoms, 9 k-points, bands at 20 k-points, cell with vacuum) on 16 vCPUs, summing to 5.5 min.", "r²SCAN single point with band energies (30 atoms, 12 k-points, bands at 1 k-point): 12 s on 4 vCPUs (AMD EPYC).", "HSE06 single point with band energies (30 atoms, 12 k-points, bands at 3 k-points): 60 s on 16 vCPUs (Intel Xeon).", "HSE06 single point, 4 runs (60 atoms, 4 k-points, cell with vacuum): 66 s to 3.0 min each on 16 vCPUs, summing to 6.7 min.", "Together these used 17 vCPU-hours.", "These runs were for 4 cuts of its faces together."]}}